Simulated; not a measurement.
{"formula": "KCdSb", "space_group": "P4/nmm", "property": "Bader charges", "method": {"name": "r²SCAN+rVV10, with Bader's analysis of the density", "program": "our DFT code", "known_error": "In our tests on over 100 crystals, our DFT code's and VASP's mean charges of an element differed by 0.01 e in the median, and by about 0.3 e at most, in perchlorates, where our DFT code's match a calculation with all the electrons."}, "notes": ["A Bader charge is not an oxidation state: in a salt it's usually smaller, and in an alloy it also counts how the atoms share the space.", "Our own script averages the atoms' charges, and gives any maximum of the density on a bond between two like atoms of a non-metal or metalloid to those atoms.", "The values leave out spin–orbit coupling.", "The remaining notes are on the crystal's structure and ground state.", "A real form can lie above another if it is made at high pressure or temperature. DFT can also misrank two forms, as r²SCAN puts rutile above anatase, and hcp Co above bcc."], "caution": "The crystal's structure or ground state is in some doubt; see the notes after the results.", "values": {"mean_charges_e": {"K": 0.76, "Cd": 0.29, "Sb": -1.05}, "mean_basin_volumes_Å3": {"K": 23.4, "Cd": 23.3, "Sb": 47.4}}, "structure": {"origin_choice": 2, "cell": {"a": 4.786, "c": 8.218}, "sites": [["K", "2c", 0.25, 0.25, 0.3431], ["Cd", "2a", 0.75, 0.25, 0], ["Sb", "2c", 0.25, 0.25, 0.7877]], "relaxed_in": "r²SCAN+rVV10", "starting_structure": "a calculated one from the Materials Project"}, "ground_state": {"method": "r²SCAN+rVV10", "program": "our DFT code", "energy_above_hull_meV_per_atom": 6, "magnetic_order": "none"}, "notes_on_the_results": {"notes": ["The remaining notes are on the crystal's structure and ground state.", "The crystal lies 6 meV per atom above another structure of this formula, one built by analogy with a form of NaCdSb, in space group Pnma.", "In r²SCAN+rVV10, a gap as narrow as this crystal's is often half the real one, or less."]}, "run_times": {"this_property": ["Our DFT code, r²SCAN+rVV10 single point with Bader charges (6 atoms, 486 k-points): 26 s on 4 vCPUs (AMD EPYC)."]}}